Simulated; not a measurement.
{"material": "ZrO2 with Tb on 6.25% of the cation sites and compensating vacancies on 1.56% of the O sites, stress-free", "wanted": "its permittivity, stiffness and piezoelectric constants", "series": ["ZrO2 with 2 X on cation sites and 1 anion vacancy, in a cell of 32 formula units, stress-free: the element X changes", "Fluorite oxides with 2 Tb on cation sites and 1 anion vacancy, in a cell of 32 formula units, stress-free: the host changes", "ZrO2 with 2n Tb on cation sites and n anion vacancies, in a cell of 32 formula units, stress-free: the number n changes"], "method": "Plane-wave PAW DFT in our DFT code, at 0 K, in a neutral periodic cell of 32 formula units, Zr30Tb2O63, with a smooth cutoff centred at 570 eV (510 in HSE06). Structures were searched with the learned potential PET-MAD, and relaxed on the forces of r²SCAN+rVV10. The cations are in one fixed quasi-random arrangement. Vacancies and guest anions are on the lowest sites that a search of each stress-free phase found. The search for the tetragonal phase leans against forms in which Hf and Zr lose their eighth bond, so such a form can lie lower. The cell's edges are relaxed and its angles held, but for the monoclinic one. The 4f shell of Tb is held in the core. Values in r²SCAN, PBEsol, LDA and HSE06 are each relaxed again in that functional, on its own lattice. Gaps are between the last filled and the first empty level on four k-points that include Γ, after a search for lower electronic states. Optical permittivities and Born charges are by perturbation theory, on k-points that our DFT code refines. The ions' harmonic response, the stiffness and the Berry phases are by finite differences on the k-point (¼, ¼, ¼), and in HSE06 on those four points.", "definitions": "Permittivities are relative and at fixed strain, stiffnesses are at fixed field, and piezoelectric constants are the proper ones. All are those of one domain, with no part from moving walls, hopping defects or a change of phase. Axes 1, 2 and 3 are x, y and z, which lie along or near each cell's a, b and c. In the polar phase a is the long axis, and c points along the polarisation as counted from the fluorite structure. The tetragonal phase has a cell like the fluorite's, and its fourfold axis is that of its largest shift, which is usually a. d33f is along c, with the plane across it clamped. A mean is a third of the trace. The effective polar frequency is that at which one vibration with all the Born charges' strength would give the ions' part of the permittivity. The shifts are means along axis 3, for a field or a strain along it, and linearity is tested only there. Coordinations are Hoppe's effective ones.", "known_errors": ["Mean errors of r²SCAN+rVV10 against measurements at room temperature, with marks that were set beforehand: monoclinic and polar fluorites' static permittivity, 17% on 4 values (mark 25%); bulk yttria-stabilised zirconia's static permittivity, 21% on 4 values (mark 20%) and 44% on 1 change with doping, which misses; doped tetragonal and cubic films' static permittivity, 41% on 6 values (mark 25%), which misses; yttria-stabilised zirconia's optical permittivity, 9% on 1 value (mark 10%).", "For HfO2 and its alloys alone, the sizes were off by these amounts: static permittivity −31 to +145% (8 values).", "For ZrO2 and its alloys alone, the sizes were off by these amounts: static permittivity −11 to +27% (6 values); optical permittivity +9% (1 value).", "Laboratories differ by up to about half on these permittivities. Stiffnesses, piezoelectric constants, strained films and uncompensated vacancies weren't checked against measurements.", "Against denser k-meshes, in one or two doped cells, the semilocal permittivities, stiffnesses and e33 moved by 0.2% at most, and the shears' e by under 2%, but the one k-point splits tetragonal HfO2's two equal principal values by up to 6%.", "In 16 polar cells VASP, along our DFT code's patterns of shifts, differed on average by 2.9% in the ions' part of ε33, 3.7% in e33 and 0.6% in C33.", "In 3 doped hafnias, the standard deviation between two or three quasi-random arrangements was 0 to 2% in the monoclinic phase's mean static permittivity, 1 to 5% in the polar one's, 18 to 39% in the tetragonal one's and 7 to 43% in e33.", "In 5 doped zirconias, the standard deviation between two or three quasi-random arrangements was 0 to 1% in the monoclinic phase's mean static permittivity, 1 to 10% in the polar one's, 2 to 7% in the tetragonal one's and 3 to 32% in e33."], "phases": {"polar orthorhombic (Pca2₁)": {"mean_static_permittivity": {"r²SCAN+rVV10": 26.3, "r²SCAN": 26.9, "PBEsol": 27.4, "LDA": 26.8, "HSE06": 25.9}, "static_permittivity_11_22_33": {"r²SCAN+rVV10": [21.2, 26.7, 30.9], "r²SCAN": [21.7, 27.8, 31.2], "PBEsol": [22.4, 28.6, 31.1], "LDA": [21.2, 26.7, 32.4], "HSE06": [20.9, 26.6, 30.1]}, "mean_optical_permittivity": {"r²SCAN+rVV10": 4.98, "r²SCAN": 4.95, "PBEsol": 5.42, "LDA": 5.41, "HSE06": 4.61}, "e33_C_per_m2": {"r²SCAN+rVV10": -1.24, "r²SCAN": -1.03, "PBEsol": -1.15, "LDA": -1.31, "HSE06": -0.89}, "e31_C_per_m2": {"r²SCAN+rVV10": -0.81, "r²SCAN": -1.12, "PBEsol": -0.76, "LDA": 0.08, "HSE06": -1.15}, "e32_C_per_m2": {"r²SCAN+rVV10": -1.68, "r²SCAN": -1.62, "PBEsol": -1.53, "LDA": -1.54, "HSE06": -1.48}, "e15_C_per_m2": {"r²SCAN+rVV10": -0.04, "r²SCAN": -0.1, "PBEsol": -0.05, "LDA": 0.06, "HSE06": -0.11}, "e24_C_per_m2": {"r²SCAN+rVV10": 0.83, "r²SCAN": 0.82, "PBEsol": 0.86, "LDA": 0.92, "HSE06": 0.75}, "d33_pm_per_V": {"r²SCAN+rVV10": -2.0, "r²SCAN": -1.1, "PBEsol": -1.9, "LDA": -3.0, "HSE06": -0.7}, "d31_pm_per_V": {"r²SCAN+rVV10": -0.1, "r²SCAN": -1.6, "PBEsol": -0.1, "LDA": 3.2, "HSE06": -2.0}, "d32_pm_per_V": {"r²SCAN+rVV10": -3.8, "r²SCAN": -3.4, "PBEsol": -3.5, "LDA": -4.3, "HSE06": -2.9}, "d15_pm_per_V": {"r²SCAN+rVV10": -0.5, "r²SCAN": -1.3, "PBEsol": -0.7, "LDA": 0.9, "HSE06": -1.5}, "d24_pm_per_V": {"r²SCAN+rVV10": 10.9, "r²SCAN": 11.0, "PBEsol": 12.1, "LDA": 12.5, "HSE06": 9.6}, "d33f_pm_per_V": {"r²SCAN+rVV10": -3.29, "r²SCAN": -2.73, "PBEsol": -3.15, "LDA": -3.43, "HSE06": -2.27}, "C11_C22_C33_GPa": {"r²SCAN+rVV10": [356, 379, 381], "r²SCAN": [340, 377, 382], "PBEsol": [346, 366, 368], "LDA": [369, 388, 386], "HSE06": [338, 391, 396]}, "C23_C13_C12_GPa": {"r²SCAN+rVV10": [132, 117, 148], "r²SCAN": [131, 109, 138], "PBEsol": [130, 117, 145], "LDA": [141, 134, 165], "HSE06": [134, 106, 136]}, "C44_C55_C66_GPa": {"r²SCAN+rVV10": [76, 77, 111], "r²SCAN": [75, 72, 106], "PBEsol": [71, 73, 106], "LDA": [73, 78, 113], "HSE06": [78, 71, 107]}, "Hill_bulk_and_shear_moduli_GPa": {"r²SCAN+rVV10": [212, 98], "r²SCAN": [205, 96], "PBEsol": [207, 93], "LDA": [224, 97], "HSE06": [208, 98]}, "gap_eV": {"r²SCAN+rVV10": 3.94, "r²SCAN": 3.98, "PBEsol": 3.49, "LDA": 3.5, "HSE06": 5.11}, "lattice_constants_A": {"r²SCAN+rVV10": [5.275, 5.086, 5.122], "r²SCAN": [5.291, 5.097, 5.135], "PBEsol": [5.261, 5.075, 5.109], "LDA": [5.215, 5.041, 5.07], "HSE06": [5.273, 5.083, 5.121]}, "what_explains_them_in_r²SCAN+rVV10": {"volume_per_cation_site_A3": 34.36, "density_g_per_cm3": 6.136, "by_element": {"Tb": {"coordination": 6.9, "bond_A": 2.311, "bader_charge_e": 2.21, "mean_born_charge_e": 4.04, "shift_against_O_pm_per_MV_per_cm": 1.35, "shift_against_O_pm_per_percent_of_strain": -1.5}, "Zr": {"coordination": 6.6, "bond_A": 2.143, "bader_charge_e": 2.69, "mean_born_charge_e": 5.35, "shift_against_O_pm_per_MV_per_cm": 1.12, "shift_against_O_pm_per_percent_of_strain": -0.96}, "O": {"coordination": 3.4, "bond_A": 2.148, "bader_charge_e": -1.35, "mean_born_charge_e": -2.67}}, "largest_shear_stress_that_the_held_shape_leaves_GPa": 0.8, "anions'_mean_polar_shift_A": 0.262, "vacancies'_and_guest_anions'_sites": [{"what": "anion vacancy", "bonded_sites": ["Zr", "Zr", "Zr"], "nearest_dopant_A": 4.4}], "effective_polar_frequency_per_cm": 290, "ions'_part_of_the_permittivity_33": {"linear": 26.0, "between fields of ±1 MV/cm": 26.2}, "with_the_ions_clamped": {"e33_C_per_m2": 0.61, "C33_GPa": 421}, "ions'_part_of_e33_C_per_m2": {"linear": -1.84, "between strains of ±0.5%": -1.85}}}, "tetragonal (P4₂/nmc)": {"mean_static_permittivity": {"r²SCAN+rVV10": 41.4, "r²SCAN": 47.4, "PBEsol": 43.6, "LDA": 35.9, "HSE06": 44.2}, "static_permittivity's_principal_values": {"r²SCAN+rVV10": [21.0, 51.1, 52.0], "r²SCAN": [20.8, 59.1, 62.4], "PBEsol": [22.8, 52.8, 55.2], "LDA": [23.8, 39.8, 44.0], "HSE06": [21.2, 54.8, 56.8]}, "mean_optical_permittivity": {"r²SCAN+rVV10": 5.05, "r²SCAN": 5.02, "PBEsol": 5.52, "LDA": 5.53, "HSE06": 4.69}, "Hill_bulk_and_shear_moduli_GPa": {"r²SCAN+rVV10": [194, 77]}, "gap_eV": {"r²SCAN+rVV10": 4.52, "r²SCAN": 4.54, "PBEsol": 3.95, "LDA": 3.9, "HSE06": 5.68}, "lattice_constants_A": {"r²SCAN+rVV10": [5.185, 5.1, 5.108], "r²SCAN": [5.211, 5.112, 5.119], "PBEsol": [5.162, 5.087, 5.095], "LDA": [5.098, 5.048, 5.058], "HSE06": [5.185, 5.095, 5.102]}, "share_of_Hf_and_Zr_with_eight_bonds_of_those_that_vacancies_allow": {"r²SCAN+rVV10": 0.99, "r²SCAN": 0.99, "PBEsol": 0.99, "LDA": 0.99, "HSE06": 0.99}, "what_explains_them_in_r²SCAN+rVV10": {"volume_per_cation_site_A3": 33.77, "density_g_per_cm3": 6.243, "by_element": {"Tb": {"coordination": 7.8, "bond_A": 2.333, "bader_charge_e": 2.22, "mean_born_charge_e": 4.05, "shift_against_O_pm_per_MV_per_cm": 1.52}, "Zr": {"coordination": 6.8, "bond_A": 2.158, "bader_charge_e": 2.69, "mean_born_charge_e": 5.43, "shift_against_O_pm_per_MV_per_cm": 1.84}, "O": {"coordination": 3.4, "bond_A": 2.167, "bader_charge_e": -1.35, "mean_born_charge_e": -2.71}}, "largest_shear_stress_that_the_held_shape_leaves_GPa": 0.4, "anions'_mean_tetragonal_shift_along_a_b_c_A": [0.22, 0.0, 0.05], "vacancies'_and_guest_anions'_sites": [{"what": "anion vacancy", "bonded_sites": ["Zr", "Zr", "Zr", "Zr"], "nearest_dopant_A": 4.0}], "effective_polar_frequency_per_cm": 225, "ions'_part_of_the_permittivity_33": {"linear": 46.1, "between fields of ±1 MV/cm": 46.3}}}, "monoclinic (P2₁/c)": {"mean_static_permittivity": {"r²SCAN+rVV10": 19.4, "r²SCAN": 19.8, "PBEsol": 20.3, "LDA": 19.1, "HSE06": 19.1}, "static_permittivity's_principal_values": {"r²SCAN+rVV10": [16.3, 20.1, 21.8], "r²SCAN": [16.8, 20.5, 22.2], "PBEsol": [17.1, 20.9, 22.8], "LDA": [16.1, 19.7, 21.5], "HSE06": [16.5, 19.5, 21.2]}, "mean_optical_permittivity": {"r²SCAN+rVV10": 4.8, "r²SCAN": 4.76, "PBEsol": 5.2, "LDA": 5.2, "HSE06": 4.44}, "Hill_bulk_and_shear_moduli_GPa": {"r²SCAN+rVV10": [179, 86]}, "gap_eV": {"r²SCAN+rVV10": 4.06, "r²SCAN": 4.11, "PBEsol": 3.63, "LDA": 3.58, "HSE06": 5.26}, "lattice_constants_A": {"r²SCAN+rVV10": [5.329, 5.17, 5.233], "r²SCAN": [5.359, 5.191, 5.232], "PBEsol": [5.325, 5.166, 5.217], "LDA": [5.272, 5.124, 5.185], "HSE06": [5.348, 5.185, 5.208]}, "what_explains_them_in_r²SCAN+rVV10": {"angles_deg": [90.0, 90.0, 99.1], "volume_per_cation_site_A3": 35.59, "density_g_per_cm3": 5.924, "by_element": {"Tb": {"coordination": 6.8, "bond_A": 2.289, "bader_charge_e": 2.2, "mean_born_charge_e": 3.96, "shift_against_O_pm_per_MV_per_cm": 0.55}, "Zr": {"coordination": 6.6, "bond_A": 2.139, "bader_charge_e": 2.68, "mean_born_charge_e": 5.27, "shift_against_O_pm_per_MV_per_cm": 0.58}, "O": {"coordination": 3.4, "bond_A": 2.146, "bader_charge_e": -1.35, "mean_born_charge_e": -2.63}}, "largest_shear_stress_that_the_held_shape_leaves_GPa": 0.4, "vacancies'_and_guest_anions'_sites": [{"what": "anion vacancy", "bonded_sites": ["Zr", "Zr", "Zr"], "nearest_dopant_A": 3.6}], "effective_polar_frequency_per_cm": 344, "ions'_part_of_the_permittivity_33": {"linear": 15.2, "between fields of ±1 MV/cm": 15.3}}}}, "changes": {"from": "ZrO2, stress-free", "the polar phase's mean static permittivity": {"r²SCAN+rVV10": 1.3, "r²SCAN": 1.1, "PBEsol": 1.0, "LDA": 2.3, "HSE06": 1.1, "methods_agree_on_the_sign": "yes"}, "the polar phase's e33, in C/m²": {"r²SCAN+rVV10": 0.42, "r²SCAN": 0.45, "PBEsol": 0.41, "LDA": 0.47, "HSE06": 0.52, "methods_agree_on_the_sign": "yes"}, "the polar phase's d33 with its plane clamped, in pm/V": {"r²SCAN+rVV10": 1.14, "r²SCAN": 1.17, "PBEsol": 1.14, "LDA": 1.33, "HSE06": 1.29, "methods_agree_on_the_sign": "yes"}, "the tetragonal phase's mean static permittivity": {"r²SCAN+rVV10": -7.3, "r²SCAN": -9.4, "PBEsol": -7.9, "LDA": -4.3, "HSE06": -8.1, "methods_agree_on_the_sign": "yes"}, "the monoclinic phase's mean static permittivity": {"r²SCAN+rVV10": -0.4, "r²SCAN": -0.3, "PBEsol": -0.3, "LDA": -0.4, "HSE06": -0.1, "methods_agree_on_the_sign": "too close to tell"}}, "r²SCAN+rVV10_structure_of_the_polar_phase": {"cell_A": [[10.551, 0.0, 0.0], [0.0, 10.172, 0.0], [0.0, 0.0, 10.244]], "fractional_positions": {"Tb": "0.9923 0.9922 0.9896; 0.7641 0.4935 0.7506", "Zr": "0.9827 0.9953 0.4965; 0.9978 0.7619 0.7377; 0.0136 0.7592 0.2472; 0.9878 0.4926 0.0029; 0.9852 0.4900 0.4989; 0.0142 0.2584 0.7488; 0.0147 0.2603 0.2485; 0.7601 0.9949 0.7456; 0.7672 0.9929 0.2471; 0.7322 0.7616 0.0025; 0.7325 0.7601 0.4979; 0.7657 0.4931 0.2486; 0.7365 0.2608 0.0023; 0.7332 0.2578 0.4966; 0.4854 0.9960 0.0021; 0.4831 0.9895 0.5027; 0.5138 0.7602 0.7562; 0.5159 0.7578 0.2534; 0.4844 0.4928 0.0022; 0.4878 0.4906 0.5003; 0.5182 0.2539 0.7522; 0.5154 0.2582 0.2498; 0.2638 0.9869 0.7504; 0.2665 0.9928 0.2547; 0.2459 0.7624 0.0155; 0.2336 0.7571 0.5017; 0.2729 0.4729 0.7410; 0.2656 0.4923 0.2556; 0.2341 0.2597 0.0047; 0.2336 0.2525 0.4965", "O": "0.8549 0.8531 0.8647; 0.8781 0.8606 0.6168; 0.8647 0.8570 0.3718; 0.8814 0.8514 0.1247; 0.9523 0.5954 0.8281; 0.8312 0.6032 0.5662; 0.9355 0.5912 0.3187; 0.8189 0.5916 0.0680; 0.8771 0.3474 0.8797; 0.8883 0.3529 0.6186; 0.8635 0.3601 0.3741; 0.8841 0.3605 0.1275; 0.9313 0.0858 0.7955; 0.8109 0.0885 0.5607; 0.9334 0.0926 0.3187; 0.8141 0.0956 0.0731; 0.6123 0.9004 0.8753; 0.6288 0.8893 0.6261; 0.6138 0.8937 0.3759; 0.6329 0.8954 0.1258; 0.6628 0.6611 0.8372; 0.5726 0.6514 0.5822; 0.6823 0.6587 0.3242; 0.5668 0.6578 0.0792; 0.6084 0.3904 0.8784; 0.6288 0.3851 0.6188; 0.6148 0.3940 0.3714; 0.6347 0.3955 0.1249; 0.6842 0.1615 0.8223; 0.5666 0.1524 0.5742; 0.6813 0.1598 0.3183; 0.5655 0.1624 0.0710; 0.3660 0.8603 0.8807; 0.3797 0.8527 0.6273; 0.3643 0.8562 0.3772; 0.3879 0.8598 0.1291; 0.3967 0.6054 0.8340; 0.3217 0.5888 0.5745; 0.4331 0.5930 0.3277; 0.3207 0.5941 0.0830; 0.3684 0.3518 0.8725; 0.3832 0.3524 0.6255; 0.3659 0.3560 0.3757; 0.3853 0.3595 0.1246; 0.4295 0.0898 0.8205; 0.3147 0.0877 0.5744; 0.4321 0.0925 0.3261; 0.3179 0.0931 0.0762; 0.1269 0.8458 0.8646; 0.1285 0.8944 0.6217; 0.1140 0.8916 0.3744; 0.1432 0.8908 0.1283; 0.0812 0.6479 0.5903; 0.1811 0.6567 0.3289; 0.0760 0.6585 0.0707; 0.1259 0.4001 0.8722; 0.1357 0.3862 0.6221; 0.1157 0.3921 0.3746; 0.1370 0.3998 0.1262; 0.1735 0.1448 0.8333; 0.0670 0.1585 0.5679; 0.1821 0.1579 0.3225; 0.0707 0.1723 0.0765"}}, "run_times": ["one phase's search with PET-MAD, and its r²SCAN+rVV10 relaxations in our DFT code, 6 runs (95 atoms): 679 to 1,897 s each on 8 vCPUs (AMD EPYC, Intel Xeon).", "r²SCAN+rVV10 relaxations and responses to fields and strains, for 3 phases, in our DFT code (95 atoms): 3,320 s on 16 vCPUs (Intel Xeon).", "the phases relaxed again in r²SCAN, in our DFT code, with steps from PET-MAD (95 atoms): 329 s on 8 vCPUs (AMD EPYC).", "r²SCAN relaxations and responses to fields and strains, for 3 phases, in our DFT code (95 atoms): 1,632 s on 16 vCPUs (Intel Xeon).", "the phases relaxed again in PBEsol, in our DFT code, with steps from PET-MAD (95 atoms): 235 s on 8 vCPUs (AMD EPYC).", "PBEsol relaxations and responses to fields and strains, for 3 phases, in our DFT code (95 atoms): 1,143 s on 16 vCPUs (AMD EPYC).", "the phases relaxed again in LDA, in our DFT code, with steps from PET-MAD (95 atoms): 186 s on 8 vCPUs (Intel Xeon).", "LDA relaxations and responses to fields and strains, for 3 phases, in our DFT code (95 atoms): 2,063 s on 16 vCPUs (AMD EPYC).", "HSE06 relaxations and responses to fields and strains, for 3 phases, in our DFT code (95 atoms): 363 s on one H100."]}